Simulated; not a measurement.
{"formula": "Ba6RhP", "space_group": "R-3", "property": "relaxed structure and formation energy", "method": {"name": "r²SCAN", "program": "dft", "known_error": "On alloys and other crystals with few anions or none in our tests, it missed measured formation enthalpies by 0.05 eV per atom and volumes by 1.5% on average. Its competing phases and elements may have used any of our builds. Put on one zero, their energies agreed within 0.13 meV per atom in nine of ten, but about one magnetic run in fifty ended in another state."}, "notes": ["A learned potential took the relaxation's first steps, and DFT finished it. No distortion of lower symmetry was looked for, except any that an order of spins or orbitals brings, so the crystal may be unstable against one.", "In our tests the cohesive energies of 22 transition metals missed by 0.4 eV per atom on average, and a compound carries its elements' errors in proportion.", "The states at the Fermi level are averaged over about 0.1 eV."], "caution": "Some of these results are doubtful; see the notes after them.", "values": {"formation_energy_eV_per_atom": null, "cohesive_energy_eV_per_atom": 3.07, "band_gap_eV": 0.0, "states_at_fermi_level_per_eV_per_atom": 0.52, "unenhanced_sommerfeld_coefficient_mJ_per_K2_per_mol_of_atoms": 1.22, "density_g_per_cm3": 3.96, "volume_Å3_per_atom": 50.27, "magnetic_order": "antiferromagnetic", "kind_of_order_is_decided_in_this_method": true, "net_moment_μB_per_formula_unit": 0.0, "dimensions_of_bonding": 3, "is_polar": false, "nearest_neighbours_Å": {"Ba–Rh": 3.12, "Ba–P": 3.22}, "neighbours": {"Ba": "1 Rh at 3.12 Å and 1 P at 3.22 Å (Rh–Ba–P 137°)", "Rh": "6 Ba at 3.12 Å [octahedron]", "P": "6 Ba at 3.22 Å [PBa₆ octahedron]"}, "energy_above_hull_meV_per_atom": null}, "structure": {"cell": {"a": 7.861, "c": 22.545}, "sites": [["Ba", "18f", 0.0068, 0.3557, 0.7487], ["Rh", "3a", 0, 0, 0], ["P", "3b", 0, 0, 0.5]], "relaxed_in": "r²SCAN", "before_relaxation": {"source": "a calculated one from the Alexandria database", "space_group": "R-3", "cell": {"a": 7.892, "c": 22.458}, "sites": [["Ba", "18f", 0.0055, 0.3512, 0.7494], ["Rh", "3a", 0, 0, 0], ["P", "3b", 0, 0, 0.5]]}}, "notes_on_the_results": {"notes": ["The energy above the hull has no value, since the competing phases weren't searched for spins that no one atom holds, which could lower them too. Nor were the elements, so the formation energy, which such spins could change by much of its size, has no value either.", "The spin density's absolute value adds up to 2.38 μB per formula unit, and the moments within atomic spheres, without their signs, to 0.09. Before it's relaxed, this state lies 12.3 meV per atom below the one without spin. DFT often gives a metal weak moments that the real one lacks, so this one's may not be real.", "The lowest ferromagnetic state lies 8.0 meV per atom above this one, with the full k-points and before either is relaxed.", "In its magnetic order, a distortion strains the crystal by up to 0.8% and shifts atoms by up to 0.04 Å, which is averaged out in the structure that is given."]}, "run_times": {"relaxation_and_ground_state": ["The learned potential PET-MAD, first guess at the structure, which DFT may not use (8 atoms): 14 s on 4 vCPUs (Intel Xeon).", "r²SCAN single point, 3 runs (8 atoms): from 16 s (98 k-points, light settings) to 48 s (98 k-points, spin-polarised, light settings) on 4 vCPUs (Intel Xeon), summing to 1.7 min.", "r²SCAN relaxation, 2 runs (8 atoms): 14 s (245 k-points, 3 steps) and 26 s (100 k-points, 6 steps) on 16 vCPUs (Intel Xeon).", "r²SCAN single point, 16 runs: from 15 s (8 atoms, 4×4×4 k-mesh, light settings) to 6.6 min (8 atoms, 648 k-points, spin-polarised) on 4 vCPUs (Intel Xeon), summing to 39 min.", "r²SCAN single point (16 atoms, 160 k-points, spin-polarised): 4.4 min on 16 vCPUs (Intel Xeon).", "r²SCAN relaxation (16 atoms, 160 k-points, spin-polarised, 5 steps): 5.7 min on 16 vCPUs (Intel Xeon).", "r²SCAN single point with band energies (16 atoms, 160 k-points, bands at 189 k-points, spin-polarised): 8.4 min on 16 vCPUs (Intel Xeon).", "Together these used 7.9 vCPU-hours."]}}